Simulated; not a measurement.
{"series": "Co in place of Mo at the grain boundaries of MoSi2 (C11b)", "what_changes": "the boundary", "about": "These values are gathered from the members' own records, and the series may have further members that aren't given here. A pair of members is compared in the methods that have both. The methods disagree on it if two put it in opposite orders, each by more than any stated margin, and it's otherwise too close to tell if one is within that margin. Signs are counted likewise. A percentage is null where the mean size is within the margin. Agreement between methods doesn't show that they're right.", "quantities": [{"quantity": "segregation energy, in eV: the guest's lowest form at the boundary less its lowest in the bulk, so negative where it's bound", "methods_and_checks": ["r²SCAN relaxations, from a learned potential's search, with the other methods as single points on those structures, scaled to their own lattices. They're at 0 K, with one guest in a small periodic cell. A guest is kept to its named sort of site, in the bulk too, though it may prefer another. In our tests on 6 cases in conducting compounds, twice the area moved the lowest segregation energy by 0.03 eV on average (3% of the mean size, and at most 0.05 eV), and the change in the work of separation by 0.02 eV on average (2% of the mean size, and at most 0.03 eV). Harder searches on other potentials found a form over 0.05 eV lower, in the bulk or at the boundary, in 1 of 20 random cases, and on the faces in 1 of 20. The wider cells were of NiAl, RuAl and TiN, the searches were in those, ZrN and TaN, and neither had a silicide or an antisite. The perfect crystal's energy, from which a segregation energy counts, is corrected to a cell of 432 sites, by a method's own change there, or else by that of r²SCAN (or RPBE, for RPBE+D4). In MoSi2 and WSi2 a defect's energy can converge slowly with the cell's size. So a weak binding's sign may differ at a lower coverage. Too few measurements could be compared to pass or fail our segregation energies in conducting compounds. Against the only one, a loosely measured free energy in NiAl, r²SCAN bound the guest too strongly, by 438% of the measured size."], "members": [{"member": "(211) twin boundary", "r²SCAN": -0.78, "PBEsol": -0.98, "RPBE": -0.88}, {"member": "(112)[1-10] symmetric tilt boundary", "r²SCAN": -0.54, "PBEsol": -0.73, "RPBE": -0.61}, {"member": "(114)[1-10] symmetric tilt boundary", "r²SCAN": -1.74, "PBEsol": -1.82, "RPBE": -1.68}], "agreement": {"margin": 0.05, "PBEsol against r²SCAN": {"on_each_member's_sign": {"agree": 3, "disagree": 0}, "on_each_pair's_order": {"agree": 3, "disagree": 0}, "mean_difference": -0.157, "mean_absolute_difference_as_percent_of_the_mean_size": 15.4, "mean_absolute_difference_in_changes_between_members_as_percent_of_their_mean_size": 10.0}, "RPBE against r²SCAN": {"on_each_member's_sign": {"agree": 3, "disagree": 0}, "on_each_pair's_order": {"agree": 3, "disagree": 0}, "mean_difference": -0.0367, "mean_absolute_difference_as_percent_of_the_mean_size": 7.5, "mean_absolute_difference_in_changes_between_members_as_percent_of_their_mean_size": 13.3}}}, {"quantity": "change in the ideal work of separation, in eV for each guest, when the boundary is parted into two free faces, with the guest in its lowest form on or just under either face", "methods_and_checks": ["r²SCAN relaxations, from a learned potential's search, with the other methods as single points on those structures, scaled to their own lattices. They're at 0 K, with one guest in a small periodic cell. A guest is kept to its named sort of site, in the bulk too, though it may prefer another. In our tests on 6 cases in conducting compounds, twice the area moved the lowest segregation energy by 0.03 eV on average (3% of the mean size, and at most 0.05 eV), and the change in the work of separation by 0.02 eV on average (2% of the mean size, and at most 0.03 eV). Harder searches on other potentials found a form over 0.05 eV lower, in the bulk or at the boundary, in 1 of 20 random cases, and on the faces in 1 of 20. The wider cells were of NiAl, RuAl and TiN, the searches were in those, ZrN and TaN, and neither had a silicide or an antisite. Too few measurements could be compared to pass or fail our changes to cohesion in conducting compounds. r²SCAN had the right sign for 0 of 2 guests that mechanical tests find to strengthen NiAl's boundaries, or for 2 of 2 with the guest left where the cut finds it. No other compound was checked."], "members": [{"member": "(211) twin boundary", "r²SCAN": -1.55, "PBEsol": -1.48, "RPBE": -1.34}, {"member": "(112)[1-10] symmetric tilt boundary", "r²SCAN": -1.43, "PBEsol": -1.46, "RPBE": -1.33}, {"member": "(114)[1-10] symmetric tilt boundary", "note": "In r²SCAN, on the faces, the cell without the guest is magnetic, which may be an artefact. So its faces are metastable, and the value of a guest that disturbs them is unsure by up to about 0.4 eV.", "r²SCAN": -1.15, "PBEsol": -1.19, "RPBE": -1.09}], "agreement": {"margin": 0.05, "PBEsol against r²SCAN": {"on_each_member's_sign": {"agree": 3, "disagree": 0}, "on_each_pair's_order": {"agree": 2, "disagree": 0, "too_close_to_tell": 1}, "mean_difference": 0.0, "mean_absolute_difference_as_percent_of_the_mean_size": 3.4, "mean_absolute_difference_in_changes_between_members_as_percent_of_their_mean_size": 27.5}, "RPBE against r²SCAN": {"on_each_member's_sign": {"agree": 3, "disagree": 0}, "on_each_pair's_order": {"agree": 2, "disagree": 0, "too_close_to_tell": 1}, "mean_difference": 0.123, "mean_absolute_difference_as_percent_of_the_mean_size": 9.0, "mean_absolute_difference_in_changes_between_members_as_percent_of_their_mean_size": 37.5}}}]}